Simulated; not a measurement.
{"material": "amorphous B₃₇Si₃₇Al₂₆ oxide", "nominal_atomic_percent": {"Al": 9.68, "B": 13.78, "O": 62.76, "Si": 13.78}, "how_its_cells_were_made": "The learned potential PET-MAD-S 1.6 cooled 6 melts of about 102 atoms (starting temperature 4100 to 4400 K) at 110 to 120 K/ps, with its pressure corrected to DFT's, to 45% of their starting temperature, and then to 300 K in a few ps. VASP, in r²SCAN+rVV10 without spin, then relaxed each glass's atoms and volume at 0 K. Springs kept the hot anions from pairing. So fast a quench leaves more disorder than a real glass has, and the composition may really crystallise or unmix.", "cell": "Number 4 of 6. One cell's values scatter about the glass's.", "atoms_in_the_cell": {"Al": 10, "B": 14, "O": 64, "Si": 14}, "structure": {"method": "A learned potential's quench, last relaxed in r²SCAN+rVV10 by our DFT code.", "cubic_cell_side_angstrom": 11.137, "positions_angstrom": {"Al": [[7.76, 6.11, 7.14], [2.6, 7.01, 0.16], [4.2, 2.93, 2.79], [0.23, 6.12, 10.64], [8.63, 9.83, 5.62], [4.28, 1.97, 6.02], [6.95, 8.04, 4.47], [3.21, 9.38, 1.38], [10.44, 1.24, 5.41], [11.07, 2.29, 2.38]], "B": [[8.19, 0.61, 0.69], [3.76, 0.91, 0.95], [4.63, 5.53, 1.41], [4.47, 2.22, 10.23], [4.84, 4.05, 5.39], [1.21, 4.97, 1.78], [4.83, 8.17, 10.61], [2.86, 2.82, 8.48], [10.53, 10.96, 0.96], [1.81, 1.48, 6.61], [6.1, 1.87, 0.87], [5.39, 6.49, 5.65], [10.69, 6.88, 6.64], [1.87, 1.91, 4.12]], "O": [[5.28, 9.33, 7.36], [8.73, 1.88, 0.02], [3.04, 11.06, 1.47], [9.8, 0.12, 9.44], [2.58, 2.29, 3.08], [5.0, 7.68, 9.37], [9.79, 10.87, 5.02], [10.38, 6.72, 0.73], [10.63, 6.46, 5.35], [5.82, 8.4, 0.37], [4.8, 2.94, 4.46], [4.52, 3.59, 6.62], [9.34, 2.51, 2.51], [4.27, 8.93, 2.64], [6.84, 2.89, 1.57], [1.97, 8.03, 1.6], [10.58, 3.72, 7.36], [0.55, 1.2, 6.71], [0.62, 3.78, 1.83], [1.55, 5.53, 0.53], [6.88, 0.61, 0.87], [0.68, 7.27, 7.28], [1.44, 7.25, 9.87], [11.13, 8.02, 3.36], [10.92, 2.5, 9.74], [3.53, 8.63, 10.94], [0.48, 1.86, 4.09], [10.83, 5.11, 9.43], [4.08, 9.87, 5.09], [9.13, 2.31, 5.81], [5.14, 7.61, 4.67], [8.87, 4.55, 0.91], [5.73, 2.32, 10.69], [0.1, 0.79, 1.51], [1.4, 5.78, 2.89], [5.09, 5.28, 4.97], [6.81, 9.73, 5.28], [4.78, 6.72, 6.92], [5.33, 0.65, 6.28], [9.47, 6.96, 7.31], [4.8, 1.6, 1.69], [2.81, 1.74, 7.56], [3.57, 1.34, 10.81], [8.01, 4.44, 7.08], [6.91, 6.69, 5.71], [4.08, 6.16, 0.33], [2.51, 1.59, 5.35], [1.82, 3.67, 8.58], [4.0, 2.95, 9.19], [8.64, 2.3, 8.46], [2.93, 8.35, 7.93], [7.0, 8.29, 2.79], [11.12, 10.0, 0.14], [9.12, 10.86, 1.04], [9.2, 6.22, 3.03], [7.83, 6.9, 0.77], [8.66, 9.47, 7.32], [5.69, 6.17, 2.01], [9.56, 8.58, 9.59], [7.43, 7.24, 8.44], [4.13, 4.37, 1.9], [2.48, 7.85, 4.21], [0.68, 9.52, 8.75], [8.81, 8.25, 4.71]], "Si": [[9.07, 6.11, 1.38], [0.21, 3.76, 8.77], [1.44, 8.11, 8.45], [10.57, 9.86, 9.76], [9.92, 7.23, 4.08], [6.52, 7.49, 1.51], [9.53, 1.7, 9.64], [9.03, 3.21, 7.12], [8.41, 3.1, 1.37], [1.45, 7.39, 3.04], [5.39, 10.22, 6.02], [8.7, 8.2, 8.27], [3.94, 8.57, 4.13], [4.52, 7.99, 7.87]]}}, "density": {"method": "The volume that VASP's r²SCAN+rVV10 gave after the learned potential's quench.", "known_error": "It was 4% from the measured density (root mean square) in 45 oxide glasses and dense films.", "g_per_cm3": 2.21}, "thermal_conductivity": {"method": "Calculated by the harmonic theory of Allen and Feldman, in r²SCAN+rVV10 without spin, by our plane-wave PAW DFT code. That relaxed the cell's atoms again at its volume, to 0.003 eV/Å, and found its force constants by perturbation theory, at 500 eV and Γ. They were interpolated to 4×4×4 wavevectors, with the long-ranged forces of the Born charges. A mode's diffusivity sums its couplings to the others by the heat flux, and we gave that sum's delta function a Gaussian's standard deviation of 1.7 meV, which is four spacings of the lower half of the modes. The modes have Bose–Einstein statistics, and the structure is frozen at every temperature. Anharmonicity, the long free paths of sound waves, any electrons' heat and a film's interfaces are left out.", "known_error": "It usually reads low, and it failed its check on films. For about 55 bulk oxide glasses at room temperature, it gave a median 0.8 of the measured value, and 0.65 to 1.1 for eight in ten. About a quarter of those were measured as diffusivities, which we multiplied by our own heat capacities. For 19 oxide and nitride films the median was 0.8 too, but that range was 0.5 to 1.6, and it predicted the changes between one laboratory's films no better than assuming none. In–Zn and In–Ga–Zn oxides read 0.45 to 0.75, and no oxide of Hf or Zr could be checked. Other temperatures are nearly unchecked, and the cold values can be much lower still, as Si₃N₄'s was at 100 K.", "at_300_k_w_per_m_k": 0.732, "along_x_y_and_z_at_300_k_w_per_m_k": [0.803, 0.68, 0.713], "by_temperature_w_per_m_k": {"100 K": 0.354, "150 K": 0.494, "200 K": 0.597, "250 K": 0.673, "300 K": 0.732, "400 K": 0.815, "500 K": 0.868, "600 K": 0.903}}, "dielectric_response": {"method": "Perturbation theory in r²SCAN+rVV10 by our DFT code, on a shifted 2×2×2 mesh, with the ions' part from the harmonic modes at Γ. One soft mode can dominate that part in a cell.", "known_error": "These weren't themselves checked against measurements. In 356 oxide cells both constants were a median 2% above those of a method in VASP, whose static constant erred by about 25% against measured oxides. That one was 1.6 to 1.8 times too high for five of nine films with much La or Zr, and only 0.4 to 0.6 of the four highest measured constants, those of Nb₂O₅, SrTa₂O₆, LaLuO₃ and a bismuth borate.", "electronic_dielectric_constant": 2.22, "static_dielectric_constant": 4.14, "mean_born_charges_e": {"Al": 2.66, "B": 2.2, "O": -1.59, "Si": 3.14}}, "run_times": ["r²SCAN+rVV10 relaxation, perturbation theory with a field and Allen–Feldman sums in our DFT code (102 atoms): 386 s on 16 vCPUs (AMD EPYC)."]}